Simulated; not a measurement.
{"material": "amorphous Ti₀.₉Sm₀.₁O₁.₉₅ on Si", "family": "amorphous insulators on silicon, germanium and other cubic channels", "design": {"channel": "Si", "host": "Ti", "guest": "Sm", "share": 0.1, "nitrogen": 0}, "what": "one periodic stack of amorphous Ti₀.₉Sm₀.₁O₁.₉₅ and Si(001), with two interfaces", "formula": "Sm4Ti35O92Si88", "method": "A stack is periodic, with two abrupt interfaces on Si(001), and has no native oxide, interlayer, hydrogen or fixed charge. The insulator has just enough extra anions to take the electrons of the faces' cut bonds. The insulator was melted and quenched between the faces by the learned potential PET-MAD, with every mass set to 25 u, under restraints that keep the channel whole, its back bonds free of anions, the anions apart and the film unpolarised. Then r²SCAN relaxed it for up to about eight steps at one k-point, with the channel's inner planes held, and lined up the two sides by the potentials at their atoms. The insulator's edges are medians over 6 cells of the glass alone, which PET-MAD quenched and r²SCAN relaxed. They are from PBE0 with 1/ε∞ of exact exchange, in one snapshot of PET-MAD's zero-point and 300 K vibrations. The channel's edges are HSE06's at r²SCAN's lattice, with the valence edge raised as spin–orbit coupling raises r²SCAN's. The code is our DFT code, but for the channel's lattice and spin–orbit shift and the glass's ε∞, which are VASP's.", "check_against_measurements": {"summary": "This method failed its check, against internal photoemission from one group on 12 channels and photoemission from seven groups on silicon. Between channels, a change in the insulator's conduction edge over the channel's valence edge was 0.68 eV off (root mean square), where 0.5 was allowed and predicting no change gives 0.70. A change of insulator was 0.69 eV off for electrons, against 0.64, and 0.87 for holes, against 0.92. Without silica, both were about twice as far off as predicting no change. Against internal photoemission, the conduction edges of insulators other than silica lay 0.5 eV too low on silicon, on average, and 0.5 eV too high on germanium. Barriers for holes were 0.7 eV too high on average, and Al₂O₃'s and HfO₂'s on silicon 0.9 to 2.3 eV too high. Nine of the alloy channels weren't compared, SiGe among them. The channel's gap, which the barrier for electrons subtracts, is unchecked, as are the density, the permittivity and the bonds.", "properties": {}}, "known_limit": "Where our DFT code holds a lanthanide's 4f shell in the core, it uses pslibrary's PAW files with an added f projector. That projector was set by agreement with VASP, so a repeat in VASP isn't wholly independent.", "caveats": ["The potential feels no long-range field, and it sets where the ions near the interface end up, and so the interface's dipole. Melting eight pairs again in r²SCAN moved their mean barriers by up to 0.7 eV, and the standard errors leave that out.", "A stack has a gap if r²SCAN gives it over 0.3 eV at its one k-point. The others are averaged in, and the mean is unsound if they are the majority.", "The learned potential treated Sm as Y. DFT has Sm with its 4f shell in the core, so the edges leave out any 4f levels.", "By our own rule, a cell is partly crystallised if its cations' strongest Bragg peak is over half a perfect crystal's. Glassy ones have 0.15 to 0.4 of it, and some lie between.", "The hybrid's gaps of these glasses can miss those of real films by about 2 eV either way. Silica's is 9.9 eV against a measured 8.9 (Afanas'ev and Stesmans, 2000)."], "against_photoemission": "This very pair wasn't compared. In the check's TiO₂ on Si, the barrier for holes is 1.13 eV above one group's measured value. This design may miss by another amount.", "this_stack": {"electron_barrier_ev": 0.131, "hole_barrier_ev": 3.502, "r2scan_gap_at_one_k_point_ev": 0.21}, "mean_of_all_stacks": {"electron_barrier_ev": 0.217, "hole_barrier_ev": 3.417, "percent_with_a_gap": 50.0}, "partly_crystallised": false, "strongest_bragg_peak_of_the_cations": 0.24, "mean_atom_of_the_channel_faces": {"bonds_to_insulator_anions": 2.0, "bonds_to_insulator_cations": 0.0, "bonds_along_the_face": 0.0, "share_with_under_four_bonds": 0.0}, "largest_force_left_ev_angstrom": 0.088, "quench_ps": 13.8, "structure_from_learned_potential": {"lattice_angstrom": [[10.88, 0.0, 0.0], [0.0, 10.88, 0.0], [0.0, 0.0, 31.32]], "sites_fractional": [["Si", 0.9715, 0.9804, 0.4299], ["Si", 0.2706, 0.2638, 0.4329], ["Si", 0.0119, 0.5192, 0.4425], ["Si", 0.2251, 0.7251, 0.4421], ["Si", 0.5087, 0.0234, 0.4343], ["Si", 0.7285, 0.2154, 0.435], ["Si", 0.4777, 0.4708, 0.4369], ["Si", 0.7603, 0.7825, 0.4363], ["Si", 0.1162, 0.3745, 0.3954], ["Si", 0.3745, 0.1265, 0.3881], ["Si", 0.1263, 0.869, 0.3941], ["Si", 0.3721, 0.6238, 0.396], ["Si", 0.627, 0.3716, 0.394], ["Si", 0.8663, 0.1198, 0.3868], ["Si", 0.6177, 0.879, 0.391], ["Si", 0.8698, 0.6263, 0.3966], ["Si", 0.9986, 0.2504, 0.3485], ["Si", 0.2467, 0.9964, 0.3485], ["Si", 0.9975, 0.7472, 0.3496], ["Si", 0.2468, 0.4986, 0.3501], ["Si", 0.5027, 0.2521, 0.3471], ["Si", 0.7431, 0.9952, 0.3452], ["Si", 0.4957, 0.7466, 0.3496], ["Si", 0.7503, 0.5005, 0.3503], ["Si", 0.125, 0.125, 0.3039], ["Si", 0.375, 0.375, 0.3039], ["Si", 0.125, 0.625, 0.3039], ["Si", 0.375, 0.875, 0.3039], ["Si", 0.625, 0.125, 0.3039], ["Si", 0.875, 0.375, 0.3039], ["Si", 0.625, 0.625, 0.3039], ["Si", 0.875, 0.875, 0.3039], ["Si", 0.0, 0.0, 0.2605], ["Si", 0.25, 0.25, 0.2605], ["Si", 0.0, 0.5, 0.2605], ["Si", 0.25, 0.75, 0.2605], ["Si", 0.5, 0.0, 0.2605], ["Si", 0.75, 0.25, 0.2605], ["Si", 0.5, 0.5, 0.2605], ["Si", 0.75, 0.75, 0.2605], ["Si", 0.125, 0.375, 0.2171], ["Si", 0.375, 0.125, 0.2171], ["Si", 0.125, 0.875, 0.2171], ["Si", 0.375, 0.625, 0.2171], ["Si", 0.625, 0.375, 0.2171], ["Si", 0.875, 0.125, 0.2171], ["Si", 0.625, 0.875, 0.2171], ["Si", 0.875, 0.625, 0.2171], ["Si", 0.0, 0.25, 0.1737], ["Si", 0.25, 0.0, 0.1737], ["Si", 0.0, 0.75, 0.1737], ["Si", 0.25, 0.5, 0.1737], ["Si", 0.5, 0.25, 0.1737], ["Si", 0.75, 0.0, 0.1737], ["Si", 0.5, 0.75, 0.1737], ["Si", 0.75, 0.5, 0.1737], ["Si", 0.125, 0.125, 0.1303], ["Si", 0.375, 0.375, 0.1303], ["Si", 0.125, 0.625, 0.1303], ["Si", 0.375, 0.875, 0.1303], ["Si", 0.625, 0.125, 0.1303], ["Si", 0.875, 0.375, 0.1303], ["Si", 0.625, 0.625, 0.1303], ["Si", 0.875, 0.875, 0.1303], ["Si", 0.0011, 0.0017, 0.0872], ["Si", 0.2498, 0.2491, 0.0854], ["Si", 0.0016, 0.5031, 0.0874], ["Si", 0.2498, 0.7474, 0.0868], ["Si", 0.4984, 0.0047, 0.0857], ["Si", 0.7491, 0.2467, 0.087], ["Si", 0.5023, 0.4988, 0.0859], ["Si", 0.7469, 0.7503, 0.0875], ["Si", 0.1272, 0.3822, 0.0434], ["Si", 0.372, 0.1244, 0.0395], ["Si", 0.1233, 0.8734, 0.0448], ["Si", 0.3772, 0.6259, 0.0427], ["Si", 0.6249, 0.3677, 0.0427], ["Si", 0.8761, 0.1249, 0.0437], ["Si", 0.6277, 0.8794, 0.044], ["Si", 0.8716, 0.6244, 0.0451], ["Si", 0.981, 0.2752, 0.0036], ["Si", 0.2628, 0.9726, 0.999], ["Si", 0.9783, 0.7671, 0.0033], ["Si", 0.2762, 0.4805, 0.9987], ["Si", 0.4835, 0.2666, 0.9961], ["Si", 0.7756, 0.9771, 0.9999], ["Si", 0.4823, 0.7757, 0.0024], ["Si", 0.7709, 0.4766, 0.0027], ["O", 0.0123, 0.8097, 0.7437], ["Ti", 0.8437, 0.8038, 0.7624], ["O", 0.7319, 0.4704, 0.704], ["O", 0.9431, 0.6923, 0.665], ["O", 0.7104, 0.5384, 0.9606], ["O", 0.2009, 0.9199, 0.7744], ["O", 0.7923, 0.7849, 0.5642], ["Ti", 0.3376, 0.4543, 0.8927], ["O", 0.121, 0.6195, 0.4507], ["O", 0.1792, 0.0298, 0.8712], ["O", 0.1935, 0.794, 0.6747], ["O", 0.2991, 0.0552, 0.6957], ["O", 0.4827, 0.5299, 0.9041], ["O", 0.2266, 0.7675, 0.908], ["O", 0.898, 0.0519, 0.552], ["O", 0.3935, 0.0598, 0.7727], ["O", 0.3831, 0.3786, 0.9904], ["Ti", 0.525, 0.9667, 0.6129], ["O", 0.847, 0.7492, 0.8258], ["Sm", 0.3314, 0.9167, 0.5273], ["O", 0.747, 0.6466, 0.6316], ["Ti", 0.2741, 0.9244, 0.6501], ["Ti", 0.9233, 0.154, 0.5092], ["O", 0.6945, 0.5238, 0.8708], ["O", 0.0533, 0.3283, 0.8664], ["O", 0.0479, 0.0755, 0.7114], ["O", 0.8002, 0.2351, 0.4807], ["Sm", 0.5436, 0.1795, 0.7949], ["O", 0.2191, 0.2793, 0.7268], ["Ti", 0.4505, 0.9872, 0.723], ["O", 0.6005, 0.0548, 0.7301], ["O", 0.2046, 0.6709, 0.7884], ["O", 0.1548, 0.0512, 0.6332], ["O", 0.6707, 0.9623, 0.6356], ["Ti", 0.0583, 0.4627, 0.8398], ["Ti", 0.7552, 0.652, 0.6882], ["O", 0.9307, 0.371, 0.7496], ["O", 0.9564, 0.5778, 0.575], ["Ti", 0.071, 0.7067, 0.7001], ["O", 0.3365, 0.8919, 0.8401], ["O", 0.8763, 0.3766, 0.9887], ["O", 0.6864, 0.7554, 0.4804], ["Ti", 0.4201, 0.2816, 0.6083], ["O", 0.5585, 0.7205, 0.8639], ["O", 0.4386, 0.9794, 0.476], ["O", 0.4887, 0.1326, 0.6106], ["Ti", 0.5592, 0.7039, 0.7606], ["O", 0.1486, 0.4319, 0.7893], ["O", 0.8792, 0.8718, 0.9873], ["Ti", 0.797, 0.4625, 0.7648], ["O", 0.5072, 0.3919, 0.5758], ["O", 0.4478, 0.9138, 0.6666], ["O", 0.3495, 0.4961, 0.7361], ["O", 0.6173, 0.1213, 0.4478], ["Ti", 0.0432, 0.9958, 0.7599], ["O", 0.3723, 0.8711, 0.9895], ["Sm", 0.7738, 0.0186, 0.6898], ["O", 0.916, 0.0929, 0.6352], ["O", 0.5104, 0.3653, 0.6659], ["Ti", 0.6286, 0.6308, 0.9213], ["O", 0.3726, 0.1704, 0.8391], ["Ti", 0.4421, 0.1796, 0.8952], ["Ti", 0.0174, 0.0068, 0.5927], ["Ti", 0.6393, 0.3304, 0.705], ["O", 0.2042, 0.9975, 0.9521], ["O", 0.4058, 0.4447, 0.8332], ["O", 0.0269, 0.2741, 0.5326], ["Ti", 0.2955, 0.5278, 0.7892], ["O", 0.2969, 0.2602, 0.5675], ["O", 0.5446, 0.7273, 0.9587], ["Ti", 0.7084, 0.1006, 0.9026], ["O", 0.3684, 0.3712, 0.4457], ["O", 0.5922, 0.6645, 0.7077], ["O", 0.4285, 0.6549, 0.8006], ["O", 0.2963, 0.2834, 0.6526], ["Ti", 0.31, 0.8014, 0.7922], ["O", 0.9983, 0.8522, 0.6028], ["Ti", 0.1745, 0.1639, 0.6795], ["O", 0.717, 0.0336, 0.957], ["Ti", 0.1837, 0.2, 0.5327], ["O", 0.5674, 0.6494, 0.5555], ["O", 0.6366, 0.5605, 0.7903], ["O", 0.8406, 0.6293, 0.746], ["O", 0.5284, 0.2201, 0.9497], ["O", 0.7542, 0.2296, 0.6789], ["O", 0.0501, 0.2156, 0.9643], ["Ti", 0.2591, 0.0562, 0.814], ["O", 0.5312, 0.4981, 0.4841], ["Sm", 0.052, 0.1611, 0.9008], ["O", 0.5954, 0.1982, 0.8683], ["O", 0.7508, 0.4614, 0.5381], ["Ti", 0.0815, 0.3896, 0.7282], ["O", 0.4332, 0.8289, 0.7491], ["O", 0.2402, 0.5245, 0.9489], ["O", 0.2367, 0.1998, 0.4784], ["Ti", 0.3707, 0.3528, 0.7045], ["O", 0.8922, 0.4959, 0.8189], ["O", 0.2661, 0.7754, 0.4878], ["Ti", 0.8435, 0.6111, 0.8611], ["O", 0.6625, 0.8166, 0.7872], ["O", 0.7738, 0.8224, 0.7086], ["Ti", 0.1355, 0.6386, 0.919], ["Ti", 0.5863, 0.4923, 0.539], ["O", 0.8563, 0.1456, 0.893], ["O", 0.7617, 0.729, 0.8997], ["Ti", 0.8976, 0.2569, 0.6441], ["Ti", 0.2814, 0.9305, 0.9008], ["O", 0.8722, 0.976, 0.7675], ["O", 0.1562, 0.0406, 0.5485], ["O", 0.3372, 0.9041, 0.5981], ["O", 0.1052, 0.5427, 0.7096], ["O", 0.2059, 0.5373, 0.8669], ["Ti", 0.5427, 0.5579, 0.8399], ["O", 0.9627, 0.4758, 0.4888], ["O", 0.319, 0.2989, 0.9072], ["O", 0.6912, 0.3233, 0.7658], ["O", 0.8869, 0.3397, 0.5965], ["O", 0.6863, 0.9697, 0.866], ["Ti", 0.6917, 0.8172, 0.8485], ["Ti", 0.8887, 0.7061, 0.6035], ["O", 0.1077, 0.113, 0.7981], ["O", 0.8719, 0.8794, 0.4485], ["O", 0.04, 0.2982, 0.6743], ["O", 0.9923, 0.5847, 0.8865], ["O", 0.4815, 0.2803, 0.7381], ["O", 0.01, 0.0667, 0.4706], ["Ti", 0.65, 0.7829, 0.537], ["Ti", 0.9114, 0.442, 0.5453], ["O", 0.5436, 0.9047, 0.556], ["O", 0.0451, 0.6957, 0.964], ["O", 0.4226, 0.02, 0.9096]]}, "structure_after_r2scan": {"lattice_angstrom": [[10.88, 0.0, 0.0], [0.0, 10.88, 0.0], [0.0, 0.0, 31.32]], "sites_fractional": [["Si", 0.9755, 0.9793, 0.4274], ["Si", 0.2769, 0.265, 0.4321], ["Si", 0.0172, 0.5197, 0.439], ["Si", 0.2296, 0.7244, 0.4383], ["Si", 0.5179, 0.024, 0.4314], ["Si", 0.7368, 0.2151, 0.4326], ["Si", 0.4851, 0.4699, 0.4355], ["Si", 0.766, 0.7818, 0.4341], ["Si", 0.1203, 0.3725, 0.395], ["Si", 0.3776, 0.1259, 0.3879], ["Si", 0.1299, 0.8691, 0.3926], ["Si", 0.378, 0.6227, 0.3951], ["Si", 0.6328, 0.3715, 0.3932], ["Si", 0.8716, 0.1193, 0.3851], ["Si", 0.6222, 0.877, 0.3899], ["Si", 0.8727, 0.6257, 0.3954], ["Si", 0.0014, 0.2516, 0.3475], ["Si", 0.2487, 0.998, 0.3477], ["Si", 0.9988, 0.7482, 0.3487], ["Si", 0.2494, 0.4985, 0.3497], ["Si", 0.5044, 0.2529, 0.3468], ["Si", 0.7447, 0.9957, 0.3445], ["Si", 0.4976, 0.7471, 0.3486], ["Si", 0.7519, 0.5014, 0.3492], ["Si", 0.125, 0.125, 0.3039], ["Si", 0.375, 0.375, 0.3039], ["Si", 0.125, 0.625, 0.3039], ["Si", 0.375, 0.875, 0.3039], ["Si", 0.625, 0.125, 0.3039], ["Si", 0.875, 0.375, 0.3039], ["Si", 0.625, 0.625, 0.3039], ["Si", 0.875, 0.875, 0.3039], ["Si", 0.0, 0.0, 0.2605], ["Si", 0.25, 0.25, 0.2605], ["Si", 0.0, 0.5, 0.2605], ["Si", 0.25, 0.75, 0.2605], ["Si", 0.5, 0.0, 0.2605], ["Si", 0.75, 0.25, 0.2605], ["Si", 0.5, 0.5, 0.2605], ["Si", 0.75, 0.75, 0.2605], ["Si", 0.125, 0.375, 0.2171], ["Si", 0.375, 0.125, 0.2171], ["Si", 0.125, 0.875, 0.2171], ["Si", 0.375, 0.625, 0.2171], ["Si", 0.625, 0.375, 0.2171], ["Si", 0.875, 0.125, 0.2171], ["Si", 0.625, 0.875, 0.2171], ["Si", 0.875, 0.625, 0.2171], ["Si", 0.0, 0.25, 0.1737], ["Si", 0.25, 0.0, 0.1737], ["Si", 0.0, 0.75, 0.1737], ["Si", 0.25, 0.5, 0.1737], ["Si", 0.5, 0.25, 0.1737], ["Si", 0.75, 0.0, 0.1737], ["Si", 0.5, 0.75, 0.1737], ["Si", 0.75, 0.5, 0.1737], ["Si", 0.125, 0.125, 0.1303], ["Si", 0.375, 0.375, 0.1303], ["Si", 0.125, 0.625, 0.1303], ["Si", 0.375, 0.875, 0.1303], ["Si", 0.625, 0.125, 0.1303], ["Si", 0.875, 0.375, 0.1303], ["Si", 0.625, 0.625, 0.1303], ["Si", 0.875, 0.875, 0.1303], ["Si", 0.0004, 0.0021, 0.0865], ["Si", 0.2489, 0.2495, 0.0858], ["Si", 0.0008, 0.5043, 0.0877], ["Si", 0.2498, 0.749, 0.0863], ["Si", 0.4992, 0.0034, 0.0855], ["Si", 0.7486, 0.2468, 0.0866], ["Si", 0.5018, 0.5001, 0.0857], ["Si", 0.7466, 0.7506, 0.0867], ["Si", 0.1258, 0.3833, 0.044], ["Si", 0.3703, 0.1234, 0.04], ["Si", 0.125, 0.8757, 0.0432], ["Si", 0.3778, 0.628, 0.0417], ["Si", 0.6252, 0.3704, 0.0423], ["Si", 0.8742, 0.1247, 0.0424], ["Si", 0.6279, 0.8802, 0.0421], ["Si", 0.8727, 0.6248, 0.0442], ["Si", 0.981, 0.2763, 0.0043], ["Si", 0.2659, 0.9738, 0.997], ["Si", 0.9805, 0.7674, 0.0026], ["Si", 0.2756, 0.4801, 0.9998], ["Si", 0.4795, 0.2679, 0.9988], ["Si", 0.7779, 0.9756, 0.9978], ["Si", 0.4827, 0.7765, 0.0004], ["Si", 0.7735, 0.4759, 0.0019], ["O", 0.0294, 0.7986, 0.7415], ["Ti", 0.8632, 0.7903, 0.7607], ["O", 0.7468, 0.4618, 0.7024], ["O", 0.9649, 0.6835, 0.6624], ["O", 0.7157, 0.539, 0.9588], ["O", 0.2167, 0.9094, 0.7739], ["O", 0.8076, 0.7795, 0.5617], ["Ti", 0.344, 0.4489, 0.8947], ["O", 0.1252, 0.6199, 0.448], ["O", 0.2002, 0.0126, 0.8681], ["O", 0.2115, 0.782, 0.6725], ["O", 0.313, 0.0418, 0.6958], ["O", 0.4917, 0.5264, 0.9035], ["O", 0.236, 0.7611, 0.906], ["O", 0.9091, 0.0503, 0.5502], ["O", 0.4144, 0.0432, 0.772], ["O", 0.3802, 0.3783, 0.9885], ["Ti", 0.5444, 0.9623, 0.6117], ["O", 0.8576, 0.7403, 0.8236], ["Sm", 0.3381, 0.9181, 0.5247], ["O", 0.7664, 0.6412, 0.6297], ["Ti", 0.2896, 0.9161, 0.6489], ["Ti", 0.9343, 0.1531, 0.5068], ["O", 0.7043, 0.5188, 0.8696], ["O", 0.0577, 0.321, 0.8653], ["O", 0.0575, 0.0626, 0.7106], ["O", 0.8101, 0.2317, 0.4787], ["Sm", 0.5753, 0.1554, 0.7965], ["O", 0.2345, 0.2663, 0.7278], ["Ti", 0.4699, 0.9734, 0.7219], ["O", 0.6218, 0.0366, 0.7289], ["O", 0.2195, 0.662, 0.788], ["O", 0.1702, 0.0431, 0.6332], ["O", 0.6911, 0.9606, 0.6334], ["Ti", 0.0677, 0.4557, 0.84], ["Ti", 0.7713, 0.6419, 0.6863], ["O", 0.9456, 0.3644, 0.7476], ["O", 0.9742, 0.5799, 0.571], ["Ti", 0.0901, 0.6959, 0.6984], ["O", 0.3602, 0.8804, 0.8391], ["O", 0.877, 0.3755, 0.9864], ["O", 0.6943, 0.7517, 0.4789], ["Ti", 0.4361, 0.2777, 0.6086], ["O", 0.5689, 0.7137, 0.8607], ["O", 0.4543, 0.9789, 0.4743], ["O", 0.5016, 0.1274, 0.6071], ["Ti", 0.5726, 0.6891, 0.7583], ["O", 0.1595, 0.4234, 0.7892], ["O", 0.8822, 0.8709, 0.9848], ["Ti", 0.8126, 0.4537, 0.7642], ["O", 0.5241, 0.3845, 0.5753], ["O", 0.4661, 0.9096, 0.6644], ["O", 0.3658, 0.479, 0.7381], ["O", 0.6245, 0.1232, 0.4451], ["Ti", 0.0615, 0.9876, 0.7604], ["O", 0.3728, 0.8703, 0.9844], ["Sm", 0.8051, 0.0126, 0.6896], ["O", 0.9353, 0.0986, 0.6323], ["O", 0.5229, 0.3558, 0.6656], ["Ti", 0.6325, 0.6304, 0.9208], ["O", 0.3961, 0.1569, 0.8385], ["Ti", 0.4607, 0.1736, 0.8977], ["Ti", 0.0293, 0.0083, 0.5902], ["Ti", 0.6549, 0.3216, 0.7042], ["O", 0.2137, 0.0026, 0.9485], ["O", 0.4162, 0.4378, 0.8337], ["O", 0.0363, 0.278, 0.5299], ["Ti", 0.3079, 0.517, 0.7904], ["O", 0.3053, 0.2695, 0.5693], ["O", 0.5465, 0.7296, 0.9559], ["Ti", 0.7316, 0.0825, 0.8974], ["O", 0.374, 0.3728, 0.4449], ["O", 0.6082, 0.6556, 0.7048], ["O", 0.4426, 0.6435, 0.7989], ["O", 0.313, 0.2679, 0.654], ["Ti", 0.3267, 0.7914, 0.7916], ["O", 0.0111, 0.8523, 0.6004], ["Ti", 0.1909, 0.1531, 0.6794], ["O", 0.7232, 0.0259, 0.9524], ["Ti", 0.195, 0.2098, 0.5332], ["O", 0.5827, 0.6427, 0.5548], ["O", 0.647, 0.546, 0.7883], ["O", 0.858, 0.6177, 0.7442], ["O", 0.5204, 0.2179, 0.9521], ["O", 0.7683, 0.2255, 0.6765], ["O", 0.0554, 0.216, 0.9659], ["Ti", 0.2817, 0.0466, 0.8135], ["O", 0.5428, 0.4943, 0.4829], ["Sm", 0.0794, 0.1497, 0.9031], ["O", 0.6175, 0.195, 0.8725], ["O", 0.7634, 0.4554, 0.5369], ["Ti", 0.1002, 0.3808, 0.7288], ["O", 0.4456, 0.8144, 0.7463], ["O", 0.2417, 0.5206, 0.9486], ["O", 0.2471, 0.2018, 0.4789], ["Ti", 0.3876, 0.3368, 0.706], ["O", 0.9019, 0.4899, 0.8179], ["O", 0.2721, 0.7749, 0.4841], ["Ti", 0.8516, 0.6053, 0.8609], ["O", 0.6759, 0.8011, 0.7833], ["O", 0.794, 0.81, 0.7066], ["Ti", 0.1403, 0.6362, 0.9192], ["Ti", 0.599, 0.4862, 0.5375], ["O", 0.8825, 0.1138, 0.8872], ["O", 0.7694, 0.7287, 0.8967], ["Ti", 0.9147, 0.2607, 0.6437], ["Ti", 0.3009, 0.9205, 0.9008], ["O", 0.8902, 0.9631, 0.7673], ["O", 0.1637, 0.0501, 0.5484], ["O", 0.3495, 0.8964, 0.5971], ["O", 0.1247, 0.5314, 0.7083], ["O", 0.2157, 0.5282, 0.8664], ["Ti", 0.5531, 0.5485, 0.839], ["O", 0.9679, 0.4769, 0.4859], ["O", 0.3258, 0.2896, 0.9033], ["O", 0.7097, 0.3119, 0.7639], ["O", 0.9085, 0.3447, 0.5968], ["O", 0.6889, 0.9702, 0.8539], ["Ti", 0.7015, 0.8096, 0.8452], ["Ti", 0.9064, 0.7042, 0.6009], ["O", 0.1307, 0.1069, 0.7958], ["O", 0.8747, 0.8813, 0.4468], ["O", 0.0591, 0.2904, 0.6743], ["O", 0.0015, 0.5793, 0.8855], ["O", 0.5012, 0.2601, 0.737], ["O", 0.019, 0.0648, 0.4683], ["Ti", 0.6628, 0.7771, 0.5356], ["Ti", 0.9257, 0.4422, 0.5423], ["O", 0.5589, 0.8993, 0.5554], ["O", 0.048, 0.6982, 0.9619], ["O", 0.442, 0.0117, 0.9086]]}, "definitions": "The barrier for holes is the channel's valence edge less the insulator's, and that for electrons is the insulator's conduction edge less the channel's. By our own rule, the glass's valence edge passes over one filled level for every 20 anions, which in oxides usually puts it 0.2 to 0.7 eV under the highest, and with nitrogen can put it further. Its conduction edge passes over up to as many empty levels that are spread over fewer than ten atoms.", "run_times": ["r²SCAN and HSE06 on the channel's crystal in our DFT code (8 atoms): 26 s on 16 vCPUs (Intel Xeon).", "melt, quench and vibrations of the glass with PET-MAD, 6 runs (103 atoms): 820 to 1,685 s each on 4 vCPUs (AMD EPYC, Intel Xeon).", "r²SCAN relaxation of the glass in our DFT code, 6 runs (103 atoms): 212 to 670 s each on 16 vCPUs (AMD EPYC, Intel Xeon).", "levels of the glass in our DFT code, once with HSE06 and twice with dielectric-dependent PBE0, 6 runs (103 atoms): 325 to 711 s each on 16 vCPUs (AMD EPYC, Intel Xeon).", "melt and quench of the insulator on the channel with PET-MAD, 10 runs (219 atoms): 432 to 1,311 s each on 16 vCPUs (AMD EPYC, Intel Xeon).", "r²SCAN relaxation of the stack in our DFT code, 10 runs (219 atoms): 181 to 573 s each on 16 vCPUs (Intel Xeon)."]}